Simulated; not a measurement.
{"material": "amorphous La₀.₆Si₀.₄O₁.₇ on GaN", "family": "amorphous insulators on GaN and silicon carbide", "design": {"channel": "GaN", "host": "La", "guest": "Si", "share": 0.4, "nitrogen": 0}, "what": "one cell of amorphous La₀.₆Si₀.₄O₁.₇", "formula": "La22O63Si15", "method": "Quenched from the melt with the learned potential PET-MAD, which also gave the vibrations, and relaxed with its cell in r²SCAN (our DFT code). The gap with vibrations is from one snapshot, so its difference from the gap at rest is noisy. A gap is at Γ. It passes over one filled level for every 20 anions, and up to as many empty ones that are spread over fewer than ten atoms. The optical permittivity is from r²SCAN in VASP.", "check_against_measurements": {"summary": "Barriers for holes were compared with 18 photoemission values from three groups, mostly of simple oxides on GaN. A change of insulator within one group's values was 0.63 eV off, against 1.03 eV for predicting no change, but among the metal oxides alone it was hardly better than predicting no change. Barriers for electrons failed the same check (1.6 eV off, no better than no change), and oxynitrides, the interface's own dipole and the other properties are unchecked.", "properties": {"barrier for holes": {"bar": "missed, with an error in a change of 0.63 eV, where 0.5 was allowed and predicting no change gives 1.03", "least_change_taken_as_resolved": "0.65 eV"}}, "failed": {"barrier for electrons": "an error in a change of 1.63 eV, against a bar of 0.50 and 1.60 for predicting no change"}}, "known_limit": "Against 12 measured cases on GaN and SiC, ten of this method's conduction edges were within about 0.8 eV, as often high as low. MgO's was about 3 eV too low, and that of an oxide of Al and Ti 1.5 eV too high. So a change in the barrier for electrons between insulators was no better than predicting none.", "caveats": ["By our own rule, a cell is partly crystallised if its cations' strongest Bragg peak is over half a perfect crystal's. Glassy ones have 0.15 to 0.4 of it, and some lie between.", "The hybrid's gaps of these glasses can miss those of real films by about 2 eV either way. Silica's is 9.9 eV against a measured 8.9 (Afanas'ev and Stesmans, 2000), and MgO's barriers on GaN are 2.3 eV for holes and 0.1 for electrons, against a measured 1.2 and 2.8 (Supardan and colleagues, 2019)."], "quench_ps": 13.8, "partly_crystallised": false, "density_g_cm3": 4.864, "optical_permittivity_zz": 3.338, "gap_ev": {"r2scan": 4.339, "hse06": 5.464, "dielectric_dependent_pbe0": 6.659, "dielectric_dependent_pbe0_with_vibrations": 6.317}, "cations": {"La": {"anions_around": 7.182, "median_bond_angstrom": 2.525}, "Si": {"anions_around": 4.0, "median_bond_angstrom": 1.632}}, "largest_force_left_ev_angstrom": 0.018, "structure_from_learned_potential": {"lattice_angstrom": [[11.517, 0.0, 0.0], [0.0, 11.517, 0.0], [0.0, 0.0, 11.517]], "sites_fractional": [["La", 0.1582, 0.5625, 0.0754], ["La", 0.495, 0.2178, 0.6145], ["La", 0.2977, 0.0934, 0.189], ["Si", 0.7078, 0.7991, 0.8232], ["Si", 0.9833, 0.3347, 0.929], ["O", 0.2394, 0.8413, 0.6021], ["O", 0.1491, 0.3101, 0.4829], ["La", 0.5636, 0.2261, 0.1547], ["O", 0.1324, 0.7086, 0.2188], ["O", 0.8221, 0.905, 0.513], ["O", 0.5408, 0.4492, 0.1935], ["O", 0.7803, 0.5347, 0.0451], ["O", 0.1533, 0.4009, 0.69], ["La", 0.004, 0.8721, 0.0573], ["O", 0.2892, 0.6589, 0.4588], ["O", 0.9617, 0.6815, 0.99], ["O", 0.0131, 0.0239, 0.5082], ["O", 0.7231, 0.4535, 0.3289], ["Si", 0.9317, 0.9296, 0.7749], ["O", 0.3091, 0.9095, 0.8607], ["Si", 0.7841, 0.089, 0.134], ["O", 0.9665, 0.8528, 0.2589], ["La", 0.9437, 0.0558, 0.3191], ["O", 0.7757, 0.2213, 0.1848], ["La", 0.4759, 0.9228, 0.7161], ["O", 0.1922, 0.9835, 0.0438], ["Si", 0.0762, 0.4983, 0.7613], ["La", 0.7432, 0.1469, 0.8381], ["O", 0.8492, 0.2908, 0.9377], ["O", 0.3326, 0.5499, 0.2259], ["O", 0.6765, 0.7836, 0.6885], ["O", 0.3877, 0.2658, 0.8071], ["O", 0.8144, 0.8976, 0.8508], ["O", 0.5429, 0.1047, 0.8109], ["O", 0.4022, 0.406, 0.5906], ["Si", 0.8228, 0.6623, 0.004], ["La", 0.8767, 0.6995, 0.5629], ["O", 0.4919, 0.0575, 0.2157], ["O", 0.1338, 0.1654, 0.311], ["O", 0.4047, 0.1421, 0.9979], ["La", 0.7038, 0.6588, 0.2577], ["O", 0.0794, 0.2407, 0.898], ["O", 0.5635, 0.3002, 0.3833], ["O", 0.1404, 0.17, 0.6604], ["O", 0.0357, 0.6041, 0.683], ["La", 0.3048, 0.4617, 0.424], ["La", 0.5785, 0.6118, 0.5872], ["Si", 0.274, 0.877, 0.9937], ["O", 0.6875, 0.2791, 0.6933], ["O", 0.455, 0.7964, 0.5311], ["La", 0.7934, 0.3304, 0.5155], ["O", 0.5165, 0.5321, 0.4013], ["O", 0.04, 0.9586, 0.8568], ["La", 0.3672, 0.4722, 0.7925], ["O", 0.5552, 0.5284, 0.7748], ["O", 0.9676, 0.4372, 0.8275], ["O", 0.8821, 0.0419, 0.6991], ["O", 0.0228, 0.4061, 0.0452], ["O", 0.7571, 0.5176, 0.6193], ["Si", 0.3297, 0.7386, 0.5667], ["Si", 0.583, 0.4294, 0.3347], ["Si", 0.0902, 0.2955, 0.3501], ["O", 0.8122, 0.1239, 0.4855], ["O", 0.1332, 0.4076, 0.2812], ["O", 0.9575, 0.31, 0.6142], ["O", 0.1899, 0.7633, 0.9836], ["La", 0.2147, 0.0263, 0.5139], ["Si", 0.0105, 0.7193, 0.294], ["La", 0.3427, 0.7681, 0.2835], ["Si", 0.0937, 0.2922, 0.6164], ["O", 0.5508, 0.7957, 0.258], ["O", 0.5681, 0.0304, 0.5687], ["O", 0.3676, 0.3154, 0.2001], ["O", 0.2781, 0.9509, 0.3341], ["O", 0.917, 0.0562, 0.1036], ["O", 0.6902, 0.0768, 0.0304], ["O", 0.7036, 0.7153, 0.4422], ["O", 0.7644, 0.7656, 0.082], ["O", 0.3754, 0.8572, 0.0878], ["La", 0.8802, 0.4076, 0.1865], ["La", 0.1515, 0.7543, 0.7736], ["La", 0.726, 0.4546, 0.8209], ["Si", 0.3966, 0.446, 0.1533], ["O", 0.3446, 0.6645, 0.6864], ["O", 0.5833, 0.284, 0.9419], ["O", 0.0214, 0.7071, 0.4312], ["O", 0.7422, 0.0023, 0.2397], ["O", 0.9492, 0.2889, 0.3531], ["O", 0.3598, 0.4711, 0.0203], ["La", 0.2176, 0.1137, 0.84], ["La", 0.5785, 0.9062, 0.0913], ["O", 0.9183, 0.6195, 0.2451], ["La", 0.6359, 0.9215, 0.4231], ["O", 0.17, 0.55, 0.8554], ["Si", 0.4787, 0.2018, 0.8945], ["Si", 0.8801, 0.024, 0.5567], ["O", 0.9717, 0.8269, 0.693], ["O", 0.5953, 0.8488, 0.8885], ["O", 0.3482, 0.0702, 0.6584], ["O", 0.7639, 0.6763, 0.871]]}, "structure_after_r2scan": {"lattice_angstrom": [[11.523, 0.017, 0.119], [0.017, 11.415, 0.232], [0.119, 0.232, 11.646]], "sites_fractional": [["La", 0.1506, 0.5536, 0.0786], ["La", 0.4991, 0.2199, 0.6132], ["La", 0.2988, 0.0926, 0.1825], ["Si", 0.7038, 0.7973, 0.8259], ["Si", 0.9805, 0.331, 0.9201], ["O", 0.2407, 0.8485, 0.6061], ["O", 0.1479, 0.3239, 0.4693], ["La", 0.5657, 0.2318, 0.1396], ["O", 0.1295, 0.7052, 0.2147], ["O", 0.8242, 0.9045, 0.5156], ["O", 0.5321, 0.443, 0.2019], ["O", 0.778, 0.5332, 0.0556], ["O", 0.1598, 0.4035, 0.6772], ["La", 0.0049, 0.8687, 0.0623], ["O", 0.2947, 0.6694, 0.4664], ["O", 0.9598, 0.681, 0.9923], ["O", 0.0165, 0.0193, 0.5066], ["O", 0.7171, 0.4422, 0.3297], ["Si", 0.9296, 0.9256, 0.7772], ["O", 0.3084, 0.9113, 0.8594], ["Si", 0.7877, 0.09, 0.1347], ["O", 0.9679, 0.85, 0.2645], ["La", 0.9456, 0.0523, 0.3195], ["O", 0.7753, 0.2236, 0.1786], ["La", 0.4756, 0.922, 0.7173], ["O", 0.1909, 0.9807, 0.0425], ["Si", 0.0841, 0.4975, 0.7546], ["La", 0.7424, 0.1404, 0.8313], ["O", 0.8468, 0.2845, 0.9206], ["O", 0.3249, 0.5369, 0.2443], ["O", 0.6745, 0.7826, 0.6933], ["O", 0.3829, 0.2658, 0.8062], ["O", 0.8077, 0.8988, 0.8498], ["O", 0.541, 0.1029, 0.81], ["O", 0.419, 0.4287, 0.6032], ["Si", 0.8205, 0.6615, 0.0084], ["La", 0.8812, 0.6983, 0.566], ["O", 0.4955, 0.0634, 0.2097], ["O", 0.1394, 0.1666, 0.3126], ["O", 0.4074, 0.1386, 0.9977], ["La", 0.7016, 0.6576, 0.265], ["O", 0.0795, 0.2389, 0.89], ["O", 0.5422, 0.3059, 0.406], ["O", 0.1382, 0.1738, 0.6468], ["O", 0.0485, 0.6089, 0.6775], ["La", 0.3114, 0.4709, 0.452], ["La", 0.578, 0.6126, 0.5896], ["Si", 0.2738, 0.8754, 0.9928], ["O", 0.6886, 0.2785, 0.6899], ["O", 0.4599, 0.8037, 0.5381], ["La", 0.7948, 0.3309, 0.5148], ["O", 0.522, 0.5422, 0.3988], ["O", 0.0366, 0.9531, 0.8573], ["La", 0.3757, 0.4766, 0.8068], ["O", 0.5596, 0.5356, 0.7821], ["O", 0.9709, 0.4371, 0.8174], ["O", 0.8864, 0.0407, 0.697], ["O", 0.0131, 0.3997, 0.0344], ["O", 0.7589, 0.5204, 0.6202], ["Si", 0.3328, 0.7467, 0.5724], ["Si", 0.5759, 0.4277, 0.3406], ["Si", 0.0884, 0.297, 0.341], ["O", 0.8149, 0.1251, 0.488], ["O", 0.1078, 0.406, 0.2523], ["O", 0.9595, 0.3243, 0.6074], ["O", 0.1921, 0.7591, 0.9848], ["La", 0.2187, 0.0315, 0.5059], ["Si", 0.0097, 0.7123, 0.2952], ["La", 0.3405, 0.7645, 0.2796], ["Si", 0.0944, 0.3001, 0.6049], ["O", 0.5483, 0.7959, 0.2594], ["O", 0.5725, 0.0333, 0.5712], ["O", 0.3641, 0.3027, 0.1959], ["O", 0.282, 0.9473, 0.3334], ["O", 0.9217, 0.057, 0.1072], ["O", 0.6972, 0.077, 0.0307], ["O", 0.7073, 0.7183, 0.4444], ["O", 0.7624, 0.7659, 0.0836], ["O", 0.3762, 0.8557, 0.0844], ["La", 0.8848, 0.4068, 0.1903], ["La", 0.1512, 0.755, 0.7787], ["La", 0.7305, 0.4545, 0.8186], ["Si", 0.3881, 0.4409, 0.1647], ["O", 0.3458, 0.669, 0.6922], ["O", 0.5788, 0.2867, 0.931], ["O", 0.0228, 0.6894, 0.4299], ["O", 0.7458, 0.0023, 0.2433], ["O", 0.9484, 0.2805, 0.3555], ["O", 0.3551, 0.478, 0.0335], ["La", 0.2152, 0.1141, 0.8271], ["La", 0.5793, 0.9072, 0.0906], ["O", 0.9153, 0.6176, 0.2472], ["La", 0.6365, 0.9226, 0.4265], ["O", 0.1723, 0.5428, 0.8524], ["Si", 0.4764, 0.2, 0.8903], ["Si", 0.8834, 0.0223, 0.557], ["O", 0.9682, 0.8212, 0.7001], ["O", 0.5909, 0.847, 0.8912], ["O", 0.3485, 0.0759, 0.6519], ["O", 0.7629, 0.6746, 0.8767]]}, "run_times": ["r²SCAN and HSE06 on the channel's crystal in our DFT code (4 atoms): 11 s on 16 vCPUs (Intel Xeon).", "melt, quench and vibrations of the glass with PET-MAD, 6 runs (100 atoms): 1,531 to 2,599 s each on 4 vCPUs (AMD EPYC).", "r²SCAN relaxation of the glass in our DFT code, 6 runs (100 atoms): 172 to 604 s each on 16 vCPUs (AMD EPYC, Intel Xeon).", "levels of the glass in our DFT code, once with HSE06 and twice with dielectric-dependent PBE0, 6 runs (100 atoms): 292 to 605 s each on 16 vCPUs (AMD EPYC, Intel Xeon).", "melt and quench of the insulator on the channel with PET-MAD, 10 runs (285 atoms): 724 to 1,860 s each on 16 vCPUs (AMD EPYC, Intel Xeon).", "r²SCAN relaxation of the stack in our DFT code, 10 runs (375 atoms): 488 to 1,026 s each on 16 vCPUs (AMD EPYC, Intel Xeon)."]}